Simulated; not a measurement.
{"material": "amorphous SiO₂/largely crystalline HfO₂ with an oxide layer of 50% Al and 50% Ta", "family": "dipole layers between amorphous silica and largely crystalline hafnia", "design": {"dopant": "Ta", "codopant": "Al", "share": 50}, "added_cations_1e14_per_cm2": {"Al": 3.63, "Ta": 3.63}, "method": "Learned potentials made this structure. NEP89 quenched the two films, and PET-MAD relaxed them, and then, with every mass set to 25 u, melted the middle of the stack at 5000 K, held it at 3200 K for 4.5 ps, cooled it to 1400 K in 9 ps and then to 100 K, and relaxed it. r²SCAN at 500 eV (PAW, Γ point, dipole correction) then relaxed it for up to 12 steps, towards 0.12 eV/Å. Atoms tagged 0 stayed where the potentials put them, and those tagged 2 moved as one body. The undoped stacks' and crystalline oxides' values were calculated beforehand in the DFT code, with the same PAW files. A threshold shift is the vacuum step of a blank, which is the same stack with a layer of HfO₂, less this stack's.", "check_against_measurements": "This method missed its check: for six elements, differences between mean shifts were 0.32 V off, where 0.25 was allowed and predicting no change gives 0.44. That supports a large change's direction, and not its size. The other quantities are unchecked. Measured with Al alone, in other stacks: +40 mV for each 10¹⁴/cm² (Suarez-Segovia et al., IEEE Electron Device Letters), and +0.12 V for 0.56 nm of its oxide (Zheng et al., IEEE Transactions on Electron Devices, 2022).", "limits": "There is no silicon channel, gate metal or fixed charge, and the layer was put at the interface by hand. The potentials have no explicit long-range electrostatics. PET-MAD's energies favour large dipoles more than r²SCAN's do, so it probably exaggerates differences between layers. The slab's free faces can set its gap. The melt's height is fixed by an assumed volume for each oxide, which the added thickness mostly repeats.", "note": "This is one small glass. Its step scatters from glass to glass by 0.6 to 1.2 V, depending on the layer, so only the mean of many is a prediction. A state's shares are as the DFT code divides it among the atoms, and another division would give other shares.", "zero_of_the_shifts": "The blank only adds HfO₂ to HfO₂, which should shift nothing, yet its vacuum step lies 0.26 ± 0.05 V from that of the stack with no layer, for an unknown cause. So the zero of these shifts is unsure by about that much, and those from the blank were mostly more negative than the measured ones.", "threshold_shift_of_all_cells_V": {"mean": 0.101, "standard_error": 0.066, "cells": 125, "mean_from_the_stack_with_no_layer": 0.368}, "r2SCAN": {"vacuum_step_hafnia_less_silica_eV": -3.131, "slab_gap_eV": 3.161, "highest_filled_state_shares": {"Si": 0.03, "O": 0.95, "Hf": 0.0, "Al": 0.02, "Ta": 0.0}, "lowest_empty_state_shares": {"Si": 0.0, "O": 0.4, "Hf": 0.6, "Al": 0.0, "Ta": 0.0}, "threshold_shift_V": 1.039, "largest_force_left_eV_per_angstrom": 0.096, "dopants": {"Al": {"effective_coordination_number": 4.55, "oxygen_bond_angstrom": 1.814, "share_of_its_oxygens_on_Si": 0.17, "share_of_its_oxygens_on_Hf": 0.72}, "Ta": {"effective_coordination_number": 4.63, "oxygen_bond_angstrom": 1.919, "share_of_its_oxygens_on_Si": 0.28, "share_of_its_oxygens_on_Hf": 0.67}}, "Si_O_Si_bridges": 42, "oxygens_on_one_Si": 12, "O_O_bonds": 0}, "structure_from_the_learned_potentials": {"cell_angstrom": [10.5, 10.5, 29.0], "elements": "Si O Si Si Si O O O O Si O O Si O O O O O Si O O Si O O Si Si O Si O Si O O O O Si O O Si O Si O O O Si Si O Si Si Si O Si O O O Si O O O O O O O O Si O O O O O Si O O O Hf Hf Hf Hf Hf Hf O Hf O Hf O O O O O Hf Hf O O O O Hf O O O Hf O O O O O Hf O O O O Hf Hf Hf Hf O O O O O O O O Hf O Hf O O O Hf O O O O Hf O O O O Hf O Hf O O Hf O Al O Ta O Al Al O O Ta O O O O Al O O O O O Ta Ta O O O", "tags": "111101100011101111100011001001100010010001111001001111000110010000110111121221211111212122211222211112121211212212112211112112211122112222221222111111111111111111111111", "positions_angstrom": [[8.492, 8.598, 13.147], [8.017, 9.88, 12.248], [4.051, 7.685, 10.154], [1.2, 8.253, 9.887], [8.864, 7.868, 6.332], [0.744, 4.107, 14.662], [2.501, 7.745, 10.718], [5.533, 2.681, 6.67], [7.373, 4.471, 6.03], [2.384, 2.802, 8.885], [1.339, 9.828, 10.43], [9.166, 3.69, 10.219], [4.638, 5.459, 11.761], [10.433, 10.126, 8.56], [5.024, 8.705, 9.324], [8.777, 0.781, 9.899], [7.753, 8.706, 10.066], [2.622, 1.717, 10.044], [8.604, 7.539, 9.384], [9.747, 3.645, 5.381], [7.304, 3.575, 8.474], [9.928, 2.061, 5.761], [8.989, 5.848, 15.732], [0.706, 3.113, 11.944], [4.35, 5.27, 8.789], [6.373, 3.944, 7.18], [3.941, 10.325, 10.682], [0.784, 9.171, 7.548], [3.167, 4.187, 8.67], [10.018, 6.074, 12.446], [0.25, 5.553, 11.062], [6.188, 0.344, 5.651], [8.029, 0.079, 7.496], [1.421, 7.861, 8.234], [0.223, 3.948, 10.676], [2.064, 2.247, 7.422], [4.922, 0.519, 8.003], [2.426, 0.445, 14.168], [10.311, 8.581, 6.411], [8.949, 4.845, 6.162], [3.718, 6.763, 8.869], [10.137, 7.797, 9.923], [7.351, 7.903, 14.163], [8.506, 4.538, 9.043], [5.067, 10.303, 9.495], [1.906, 10.106, 6.865], [2.13, 1.106, 6.288], [7.781, 10.21, 10.652], [5.07, 1.144, 6.503], [5.334, 5.141, 7.521], [3.276, 2.898, 15.81], [3.67, 4.223, 14.892], [6.348, 0.361, 10.291], [8.107, 6.01, 9.652], [7.746, 10.481, 5.89], [3.649, 1.097, 5.705], [9.071, 6.394, 5.657], [4.959, 4.837, 10.277], [6.806, 2.524, 14.618], [9.815, 1.931, 7.39], [0.899, 1.515, 5.29], [2.27, 0.506, 12.565], [9.45, 4.824, 7.719], [9.256, 0.728, 8.329], [8.181, 7.773, 7.817], [7.981, 8.925, 5.451], [3.186, 5.325, 12.446], [9.417, 1.9, 13.716], [8.751, 1.072, 5.173], [2.456, 0.37, 10.959], [4.881, 7.056, 11.417], [0.991, 3.499, 9.359], [1.683, 6.352, 20.117], [7.09, 9.182, 23.398], [1.522, 7.489, 18.265], [8.84, 6.598, 22.299], [5.338, 1.346, 22.296], [2.235, 5.672, 14.177], [5.338, 6.595, 22.3], [4.837, 2.817, 16.382], [7.137, 4.962, 19.575], [5.622, 4.704, 12.878], [3.502, 5.213, 19.718], [9.582, 9.116, 14.213], [1.837, 10.476, 23.767], [7.032, 1.077, 18.138], [0.093, 5.189, 21.819], [9.042, 3.179, 16.192], [0.09, 9.184, 23.398], [1.838, 6.596, 22.303], [0.086, 10.438, 21.814], [1.889, 1.121, 20.194], [3.544, 6.708, 18.298], [3.587, 10.433, 21.812], [0.09, 3.932, 23.4], [7.09, 2.459, 22.008], [1.837, 2.782, 23.824], [5.425, 6.357, 20.133], [5.524, 7.759, 18.587], [7.46, 8.646, 18.98], [7.225, 6.379, 18.046], [8.84, 8.033, 23.825], [3.531, 1.456, 18.345], [5.338, 10.474, 23.769], [7.006, 10.385, 19.757], [0.09, 7.714, 22.008], [8.809, 6.379, 20.13], [5.068, 3.966, 19.432], [8.837, 10.475, 23.773], [3.625, 10.342, 19.607], [8.84, 1.346, 22.298], [3.59, 9.182, 23.397], [0.273, 10.39, 19.694], [1.839, 8.036, 23.827], [1.122, 0.183, 15.049], [4.208, 9.294, 17.792], [7.091, 10.432, 21.813], [3.588, 7.708, 22.011], [5.369, 1.195, 20.139], [10.218, 8.814, 18.535], [8.878, 0.773, 20.066], [5.449, 2.348, 18.29], [0.089, 2.466, 22.005], [8.874, 2.359, 18.037], [8.655, 8.178, 16.68], [7.09, 7.709, 22.009], [8.836, 5.224, 23.77], [10.14, 9.719, 15.937], [8.836, 3.731, 19.882], [1.991, 3.852, 19.51], [5.339, 2.782, 23.822], [3.585, 5.181, 21.817], [10.485, 4.949, 19.711], [2.135, 3.041, 16.884], [7.087, 5.183, 21.814], [3.588, 2.459, 22.009], [5.337, 5.224, 23.772], [3.588, 3.931, 23.4], [8.841, 2.783, 23.826], [1.836, 1.348, 22.295], [2.001, 9.106, 19.507], [5.339, 8.033, 23.823], [7.089, 3.93, 23.398], [1.839, 5.225, 23.779], [8.437, 1.943, 15.066], [1.88, 8.603, 16.608], [5.671, 3.967, 14.62], [7.138, 3.561, 18.098], [8.813, 7.53, 18.488], [10.199, 3.345, 13.326], [8.874, 0.67, 16.28], [5.259, 9.156, 20.034], [7.41, 7.029, 15.817], [0.711, 6.614, 13.416], [9.006, 7.353, 12.261], [5.668, 7.838, 16.437], [10.274, 6.331, 18.152], [1.893, 2.307, 18.518], [3.115, 1.819, 14.641], [0.319, 1.304, 18.258], [9.238, 4.804, 13.045], [1.463, 5.91, 16.328], [6.434, 5.307, 15.546], [10.432, 4.801, 16.288], [3.713, 8.539, 15.988], [3.571, 9.826, 14.666], [10.428, 3.839, 17.997], [3.514, 7.04, 14.943]]}, "structure_after_r2SCAN": {"cell_angstrom": [10.5, 10.5, 29.0], "elements": "Si O Si Si Si O O O O Si O O Si O O O O O Si O O Si O O Si Si O Si O Si O O O O Si O O Si O Si O O O Si Si O Si Si Si O Si O O O Si O O O O O O O O Si O O O O O Si O O O Hf Hf Hf Hf Hf Hf O Hf O Hf O O O O O Hf Hf O O O O Hf O O O Hf O O O O O Hf O O O O Hf Hf Hf Hf O O O O O O O O Hf O Hf O O O Hf O O O O Hf O O O O Hf O Hf O O Hf O Al O Ta O Al Al O O Ta O O O O Al O O O O O Ta Ta O O O", "tags": "111101100011101111100011001001100010010001111001001111000110010000110111121221211111212122211222211112121211212212112211112112211122112222221222111111111111111111111111", "positions_angstrom": [[8.588, 8.739, 13.111], [8.065, 9.993, 12.22], [4.063, 7.719, 10.117], [1.206, 8.272, 9.878], [8.864, 7.868, 6.332], [0.908, 4.293, 14.573], [2.521, 7.781, 10.702], [5.533, 2.681, 6.67], [7.373, 4.471, 6.03], [2.384, 2.802, 8.885], [1.338, 9.846, 10.45], [9.18, 3.733, 10.228], [4.721, 5.531, 11.704], [10.433, 10.126, 8.56], [5.033, 8.724, 9.277], [8.78, 0.83, 9.887], [7.763, 8.741, 10.07], [2.641, 1.736, 10.046], [8.604, 7.561, 9.38], [9.747, 3.645, 5.381], [7.304, 3.575, 8.474], [9.928, 2.061, 5.761], [9.124, 6.107, 15.643], [0.81, 3.233, 11.892], [4.35, 5.27, 8.789], [6.373, 3.944, 7.18], [3.942, 10.318, 10.664], [0.784, 9.171, 7.548], [3.167, 4.187, 8.67], [10.078, 6.18, 12.375], [0.272, 5.625, 10.987], [6.188, 0.344, 5.651], [8.029, 0.079, 7.496], [1.421, 7.861, 8.234], [0.247, 4.01, 10.621], [2.064, 2.247, 7.422], [4.922, 0.519, 8.003], [2.491, 0.694, 14.13], [10.311, 8.581, 6.411], [8.949, 4.845, 6.162], [3.718, 6.763, 8.869], [10.136, 7.836, 9.92], [7.417, 8.078, 14.112], [8.499, 4.554, 9.039], [5.075, 10.316, 9.48], [1.906, 10.106, 6.865], [2.13, 1.106, 6.288], [7.789, 10.255, 10.624], [5.07, 1.144, 6.503], [5.334, 5.141, 7.521], [3.362, 3.18, 15.704], [3.809, 4.517, 14.858], [6.342, 0.384, 10.289], [8.11, 6.031, 9.66], [7.746, 10.481, 5.89], [3.649, 1.097, 5.705], [9.071, 6.394, 5.657], [5.009, 4.856, 10.252], [6.927, 2.689, 14.544], [9.815, 1.931, 7.39], [0.899, 1.515, 5.29], [2.304, 0.604, 12.546], [9.45, 4.824, 7.719], [9.256, 0.728, 8.329], [8.181, 7.773, 7.817], [7.981, 8.925, 5.451], [3.265, 5.392, 12.38], [9.594, 2.018, 13.69], [8.751, 1.072, 5.173], [2.468, 0.39, 10.944], [4.933, 7.123, 11.371], [0.98, 3.5, 9.314], [1.814, 6.695, 20.013], [7.205, 9.536, 23.271], [1.648, 7.821, 18.166], [8.955, 6.952, 22.172], [5.452, 1.7, 22.169], [2.361, 5.916, 14.061], [5.453, 6.949, 22.173], [4.931, 2.997, 16.254], [7.25, 5.277, 19.473], [5.738, 4.845, 12.82], [3.616, 5.542, 19.593], [9.671, 9.29, 14.173], [1.952, 10.831, 23.64], [7.114, 1.375, 18.002], [0.208, 5.543, 21.692], [9.147, 3.418, 16.067], [0.204, 9.538, 23.271], [1.953, 6.95, 22.176], [0.2, 10.792, 21.687], [1.999, 1.464, 20.078], [3.657, 7.015, 18.176], [3.702, 10.787, 21.685], [0.204, 4.286, 23.273], [7.205, 2.813, 21.881], [1.951, 3.136, 23.697], [5.526, 6.691, 20.024], [5.638, 8.087, 18.487], [7.58, 8.96, 18.88], [7.335, 6.673, 17.944], [8.955, 8.387, 23.698], [3.644, 1.77, 18.25], [5.453, 10.828, 23.642], [7.118, 10.709, 19.628], [0.205, 8.069, 21.881], [8.917, 6.749, 20.014], [5.171, 4.301, 19.291], [8.952, 10.829, 23.646], [3.74, 10.652, 19.482], [8.955, 1.701, 22.171], [3.704, 9.536, 23.27], [0.385, 10.736, 19.556], [1.953, 8.39, 23.7], [1.22, 0.404, 15.049], [4.318, 9.587, 17.708], [7.206, 10.786, 21.686], [3.703, 8.062, 21.884], [5.49, 1.537, 20.019], [10.333, 9.204, 18.316], [8.988, 1.111, 19.924], [5.564, 2.657, 18.176], [0.203, 2.82, 21.878], [8.984, 2.639, 17.897], [8.725, 8.424, 16.588], [7.205, 8.063, 21.882], [8.951, 5.578, 23.643], [10.219, 9.938, 15.895], [8.95, 4.106, 19.829], [2.082, 4.192, 19.406], [5.454, 3.136, 23.696], [3.7, 5.535, 21.69], [10.595, 5.286, 19.591], [2.261, 3.374, 16.818], [7.201, 5.537, 21.688], [3.703, 2.813, 21.882], [5.452, 5.578, 23.645], [3.702, 4.285, 23.273], [8.955, 3.137, 23.699], [1.951, 1.702, 22.168], [2.092, 9.45, 19.402], [5.454, 8.388, 23.696], [7.204, 4.284, 23.271], [1.953, 5.579, 23.652], [8.552, 2.132, 14.981], [2.029, 8.856, 16.495], [5.802, 4.142, 14.562], [7.269, 3.857, 18.024], [8.927, 7.851, 18.367], [10.344, 3.473, 13.284], [8.982, 0.916, 16.259], [5.382, 9.492, 19.934], [7.503, 7.218, 15.757], [0.801, 6.76, 13.286], [9.064, 7.461, 12.256], [5.756, 8.074, 16.347], [10.41, 6.696, 18.075], [2.024, 2.631, 18.438], [3.099, 2.137, 14.52], [0.456, 1.66, 18.157], [9.345, 4.912, 13.038], [1.568, 6.179, 16.202], [6.561, 5.487, 15.495], [10.572, 5.047, 16.144], [3.849, 8.794, 15.866], [3.717, 10.173, 14.649], [10.486, 4.174, 17.888], [3.598, 7.362, 14.745]]}, "run_times": ["melt and quench of 2 cells with the learned potential PET-MAD, 64 runs (168 atoms): 2,241 to 5,120 s each on 4 vCPUs (AMD EPYC, Intel Xeon).", "r²SCAN relaxation, 128 runs (168 atoms): 85 to 1,260 s each on 16 vCPUs (AMD EPYC, Intel Xeon).", "HSE06 single point, 3 runs (168 atoms): 426 to 1,190 s each on 16 vCPUs (AMD EPYC, Intel Xeon)."]}